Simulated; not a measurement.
{"formula": "Li2MnBr6", "space_group": "P-31m", "property": "magnetic ordering temperature, exchange couplings and magnons", "method": {"name": "r²SCAN+U+rVV10 (U = 1.7 eV on Mn) fit to collinear orders' energies, with a classical Monte Carlo", "program": "The DFT code and UppASD 6.0.2", "known_error": "On oxides and fluorides with a U it was mostly too low, and came within a quarter of the measured ordering temperature for 7 of 9 in our first test but only 1 of 11 in a second, where it gave 0.1 to 2 times the measured one, and it was far too high for a ferromagnetic iodide."}, "notes": ["The couplings are from the energies of collinear orders, with the relaxed crystal held. 14 runs were made, in cells of up to 36 atoms. The k-meshes have 24 to 48 points.", "The Curie–Weiss temperature is much rougher than an ordering temperature, and can have the wrong sign where couplings compete.", "A coupling's neighbours are the number of such pairs that an atom of its first site has, on average.", "With the same couplings, quantum spins S would have mean-field and Curie–Weiss temperatures (S + 1)/S times as large as these classical ones.", "With a U the couplings and magnons may still be too strong. Classical spins order too low, which can hide that in the temperature.", "The remaining notes are on the crystal's structure and ground state.", "Another structure of this formula, one from our own calculations in space group R-3, lies 7 meV per atom below the crystal.", "In our tests on five chlorides and bromides, the gap in r²SCAN with a U was up to 1.5 eV too narrow.", "r²SCAN+U+rVV10 can choose the wrong magnetic order, or give one to a crystal that really has none."], "caution": "Some of these results are doubtful; see the notes after them.", "structure": {"cell": {"a": 6.477, "c": 6.21}, "sites": [["Li", "2c", "1/3", "2/3", 0], ["Mn", "1a", 0, 0, 0], ["Br", "6k", 0.3111, 0, 0.2337]], "relaxed_in": "r²SCAN+U+rVV10 (U = 1.7 eV on Mn)", "starting_structure": "a guess, made by putting other elements into another crystal's structure, and relaxing or resizing it with learned potentials"}, "values": {"curie_temperature_K": 35, "mean_field_temperature_K": 46, "curie_weiss_temperature_K": 46, "model_keeps_the_order": true, "magnon_bandwidth_meV": 12, "spin_wave_stiffness_meV_Å2": 56, "exchange_stiffness_pJ_per_m": 0.3, "mean_spins_with_what_they_induce_μB": {"Mn": 3.0}, "chief_couplings": [{"pair": "Mn–Mn", "distance_Å": 6.21, "neighbours": 2, "J_meV": 0.5}, {"pair": "Mn–Mn", "distance_Å": 6.48, "neighbours": 6, "J_meV": 1.58}, {"pair": "Mn–Mn", "distance_Å": 8.97, "neighbours": 6, "J_meV": 0.23}]}, "ground_state": {"method": "r²SCAN+U+rVV10", "program": "dft", "energy_above_hull_meV_per_atom": 66, "magnetic_order": "ferromagnetic"}, "notes_on_the_results": {"notes": ["They are fitted to E = −Σ J e·e over pairs of unit vectors, so a positive J favours parallel spins. There are 4 couplings, out to 9.0 Å, which take in those of longer bonds. Of the couplings, 1 is too small to tell from none, and taken as none. The fit misses the energies by 0.10 meV per spin, where those energies span 8.2 meV per spin. So large a misfit could hide weak couplings that matter, so the results are rough.", "All of one atom's couplings add up to: Mn +11.9 meV.", "In the model this order is stable against every small turn, so no spiral, canting or other order lies lower.", "The magnons are from linear spin-wave theory without anisotropy. Their stiffness is the geometric mean of three principal values that run from 31 to 76 meV Å²."]}, "run_times": {"this_property": ["r²SCAN+U+rVV10 single point, 14 runs (spin-polarised): from 8 s (18 atoms, 48 k-points) to 54 s (36 atoms, 30 k-points) on 16 vCPUs (Intel Xeon), summing to 5.5 min.", "UppASD, classical Heisenberg Monte Carlo temperature scan with the model's ground state and spin waves (1 spin and 7 couplings per cell, supercells of some thousands of spins): 25 s on 16 vCPUs (AMD EPYC).", "Together these used 94 vCPU-minutes."]}}